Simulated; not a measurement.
{"formula": "TlCu(SeO4)2", "space_group": "R-3", "property": "band gap", "method": {"name": "HSE06, without phonons or spin–orbit coupling, but for the values that name the coupling", "program": "dft", "known_error": "In our tests on nine magnetic oxides of copper, HSE06's gap was always wider than the measured one, by 1.4 eV on average."}, "notes": ["That is with the moments along c, and is only an estimate, since a magnet's band edges may be other states in the two methods.", "Coordinates of k are in the reciprocal axes of the conventional cell.", "The remaining notes are on the crystal's structure and ground state.", "r²SCAN binds monovalent Cu in oxides too weakly against divalent Cu and the metal, by about 0.1 eV for each Cu atom in our test against measurement. So it makes Cu₂O unstable against CuO and Cu, though the real one is stable.", "r²SCAN can choose the wrong magnetic order, or give one to a crystal that really has none."], "caution": "The crystal's structure or ground state is in some doubt; see the notes after the results.", "structure": {"cell": {"a": 4.888, "c": 25.57}, "sites": [["Tl", "3a", 0, 0, 0], ["Cu", "3b", 0, 0, 0.5], ["Se", "6c", 0, 0, 0.2325], ["O", "6c", 0, 0, 0.2962], ["O", "18f", 0.0002, 0.3542, 0.1206]], "relaxed_in": "r²SCAN", "starting_structure": "a calculated one from the Alexandria database"}, "values": {"band_gap_eV": 1.51, "gap_type": "direct", "valence_top_at": "zone-boundary point k = (0.5, 0, 0.5)", "conduction_bottom_at": "zone-boundary point k = (0.5, 0, 0.5)", "least_direct_gap_eV": 1.51, "band_gap_with_spin_orbit_eV": 1.5}, "ground_state": {"method": "r²SCAN", "program": "dft", "energy_above_hull_meV_per_atom": 50, "band_gap_eV": 0.74, "band_gap_with_spin_orbit_eV": 0.73, "magnetic_order": "ferromagnetic", "kind_of_order_is_decided_in_this_method": false}, "notes_on_the_results": {"notes": ["Both edges belong to the minority spin.", "The conduction bands are as low at a point near k = (0.39, −0.08, 0.78), to within 0.01 eV.", "The gap with spin–orbit coupling is HSE06's, less the 0.01 eV that the coupling takes from the gap in r²SCAN on this structure.", "The remaining notes are on the crystal's structure and ground state.", "The magnetic order is undecided, since the lowest states are too close to rank with confidence.", "The gap depends on the order: in r²SCAN and on the same k-points, another state, with opposed spins and no net moment, has a gap that is 0.06 eV wider."]}, "run_times": {"this_property": ["HSE06 single point with band energies (12 atoms, 49 k-points, bands at 5 k-points, spin-polarised): 60 s on 16 vCPUs (Intel Xeon)."]}}